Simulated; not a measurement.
{"formula": "Yb3O4Br", "space_group": "Cmcm", "property": "relaxed structure and formation energy", "method": {"name": "r²SCAN", "program": "our DFT code", "known_error": "On oxides and halides in our tests, it missed measured formation enthalpies by 0.07 eV per atom and volumes by 1% on average. Its competing phases and elements may have used any of our builds. Put on one zero, their energies agreed within 0.13 meV per atom in nine of ten, but about one magnetic run in fifty ended in another state."}, "notes": ["A learned potential took the relaxation's first steps, and DFT finished it. No distortion of lower symmetry was looked for, except any that an order of spins or orbitals brings, so the crystal may be unstable against one.", "The values with spin–orbit coupling rest on a further run, with no atom moved and the spins started along c. All the others leave it out. In our tests on six compounds, our DFT code and VASP differed by 0.01 eV per atom on average in the coupling's effect on the formation energy.", "The hull is built from a list of measured and predicted phases of these elements, in the same method. Most of those were relaxed by a learned potential and then loosely by DFT, which in a few left the potential's cell as it was.", "A label such as Yb1 counts that element's sites, in the structure's order.", "The formation energy is relative to fcc Yb, O₂ molecules and solid Br₂.", "Our list of phases has no other structure of this formula, so none was compared.", "r²SCAN binds trivalent Yb too weakly, by about 0.6 eV for each Yb atom beyond its usual error, and divalent YbCl₂ by 0.4, in our tests against measurement. It also puts Yb's filled 4f levels too high, which narrows the gap of a compound of divalent Yb or closes it.", "Beside the open 4f shell of trivalent Ce, Eu or Yb, the gap in r²SCAN usually opens at the 4f levels, and was 4 to 8 times too narrow in our tests on five oxides.", "r²SCAN can choose the wrong magnetic order, or give one to a crystal that really has none."], "caution": "Some of these results are doubtful; see the notes after them.", "structure": {"cell": {"a": 3.992, "b": 11.538, "c": 11.362}, "sites": [["Yb", "4c", 0, 0.3796, 0.25], ["Yb", "8f", 0, 0.3165, 0.6023], ["O", "4c", 0, 0.5656, 0.25], ["O", "4c", 0, 0.8076, 0.25], ["O", "8f", 0, 0.2694, 0.0895], ["Br", "4a", 0, 0, 0]], "relaxed_in": "r²SCAN", "before_relaxation": {"source": "a guess, made by putting other elements into another crystal's structure, and relaxing or resizing it with learned potentials", "space_group": "Cmcm", "cell": {"a": 3.984, "b": 11.48, "c": 11.374}, "sites": [["Yb", "4c", 0, 0.3802, 0.25], ["Yb", "8f", 0, 0.3161, 0.6022], ["O", "4c", 0, 0.5655, 0.25], ["O", "4c", 0, 0.8082, 0.25], ["O", "8f", 0, 0.2696, 0.0891], ["Br", "4a", 0, 0, 0]]}}, "values": {"formation_energy_eV_per_atom": -3.212, "energy_above_hull_meV_per_atom": 20, "cohesive_energy_eV_per_atom": 5.56, "band_gap_eV": 0.51, "gap_is_direct": false, "least_direct_gap_eV": 0.52, "density_g_per_cm3": 8.41, "volume_Å3_per_atom": 16.36, "magnetic_order": "ferromagnetic", "kind_of_order_is_decided_in_this_method": false, "net_moment_μB_per_formula_unit": 3.0, "formation_energy_with_spin_orbit_eV_per_atom": -3.258, "band_gap_with_spin_orbit_eV": 0.43, "dimensions_of_bonding": 3, "is_polar": false, "nearest_neighbours_Å": {"Yb–O": 2.15, "Yb–Br": 3.13}, "neighbours": {"Yb1": "5 O (1 at 2.15, 2 at 2.16 and 2 at 2.22 Å)", "Yb2": "5 O at 2.16 to 2.25 Å and 2 Br at 3.13 Å [1 more Br at 3.83 Å]", "O1": "3 Yb (1 at 2.15 and 2 at 2.16 Å)", "O2": "4 Yb (2 at 2.16 and 2 at 2.21 Å)", "O3": "4 Yb (1 at 2.22, 2 at 2.23 and 1 at 2.25 Å)", "Br": "4 Yb at 3.13 Å"}, "shortest_distances_of_other_pairs_Å": {"Yb–Yb": 3.36}, "lowest_mixture_of_other_formulas": [{"formula": "Yb2O3", "space_group": "Ia-3", "share_of_atoms": 0.625, "formation_energy_eV_per_atom": -3.469, "structure_is_from": "the Materials Project"}, {"formula": "YbOBr", "space_group": "R-3m", "share_of_atoms": 0.375, "formation_energy_eV_per_atom": -2.838, "structure_is_by_analogy": true}], "energy_above_that_mixture_meV_per_atom": 20}, "measured": ["Measured on Yb3O4Br (phase not stated): density 8.367 g/cm³ (orthorhombic)."], "notes_on_the_results": {"notes": ["Through its 5 O, Yb1 shares edges with 4 Yb, and corners with 6 Yb (Yb–O–Yb 129 to 135°). Through its 5 O and 2 Br, Yb2 shares edges with 8 Yb, and corners with 4 Yb.", "The YbOBr in the mixture lies 9 meV per atom below a measured form, which is in space group P4/nmm (COD 1542172).", "The relaxed crystal is itself among the listed phases, one built by analogy with a form of Y₃O₄Br.", "The magnetic order is undecided, since the lowest states are too close to rank with confidence.", "The band gap is indirect, from the zone-boundary point k = (0, 1, 0) to Γ. Both edges of the gap belong to the minority spin. The least direct gap within one spin lies at Γ. Here k is in the reciprocal axes of the conventional cell.", "Spin–orbit coupling changes the gap by at most a third, and on average narrows the direct gaps by under a third of the least one, so the bands are taken not to be inverted by it."]}, "run_times": {"relaxation_and_ground_state": ["The learned potential PET-MAD, first guess at the structure, which DFT may not use (16 atoms): 10 s on 4 vCPUs (Intel Xeon).", "Our DFT code, r²SCAN single point, 10 runs (16 atoms): from 18 s (81 k-points, light settings) to 60 s (81 k-points, spin-polarised, light settings) on 4 vCPUs (Intel Xeon), summing to 6.7 min.", "Our DFT code, r²SCAN single point, 21 runs (spin-polarised): from 13 s (32 atoms, 40 k-points, light settings) to 63 s (32 atoms, 48 k-points, light settings) on 16 vCPUs (Intel Xeon), summing to 11 min.", "Our DFT code, r²SCAN relaxation (16 atoms, 80 k-points, spin-polarised, 6 steps): 31 s on 16 vCPUs (Intel Xeon).", "Our DFT code, r²SCAN single point (16 atoms, 81 k-points, spin-polarised, light settings): 3.3 min on 4 vCPUs (Intel Xeon).", "Our DFT code, r²SCAN single point with band energies, 3 runs (16 atoms, spin-polarised): from 18 s (81 k-points, bands at 11 k-points) to 49 s (180 k-points, bands at 118 k-points) on 16 vCPUs (Intel Xeon), summing to 91 s.", "Our DFT code, r²SCAN+SOC single point with band energies, 2 runs (16 atoms, 81 k-points): 23 s (bands at 11 k-points) and 67 s (with a search for the band edges over many further k-points) on 16 vCPUs.", "Together these used 4.5 vCPU-hours."]}}